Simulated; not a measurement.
{"property": "formation energy and charge levels of a defect in a 2D semiconductor or insulator", "host": "monolayer MoSe₂ (2H)", "formula": "MoSe2", "defect": "Br on a site of Se", "symbol": "Br_Se", "series": ["Atoms on a site of Se, in monolayer MoSe₂, with what is put in changing", "Monolayers with Br on the site of an anion, with the host changing"], "method": "Plane-wave PAW DFT in our DFT code, on a free-standing monolayer that repeats only in its plane, with no symmetry and no vibrations. r²SCAN+rVV10 made 64 rough relaxations in a cell of 48 sites at one k-point, from different sites, remade bonds, random moves and net spins, and from the lowest neutral shapes among 120 relaxations in the learned potential PET-MAD and in another. r²SCAN+rVV10 relaxed the lowest few at each charge in the main cell of 108 sites at Γ, and HSE06, which has no dispersion here, relaxed the lowest few of those, and each charge's shape at the next. r²SCAN+rVV10 also tried HSE06's lowest. rev-vdW-DF2 relaxed only r²SCAN+rVV10's lowest, or failing that HSE06's. Each of these three functionals has its own lattice, which is held. Forces were brought under 0.025 eV/Å. The charges from −2 to +2 were tried. The screened hybrid is a single point on HSE06's structure. It is r²SCAN with a share of exact exchange that follows the sheet's calculated screening, from 6% at short range to 100% at long range. Spin–orbit coupling is only in the values that name it, which are single points with any moment along the normal. Each listed charge's lowest state in the main cell was tested by our DFT code's search for lower electronic states. A charged cell is corrected to a lone defect by our own form of the dielectric-slab correction (after Komsa and others, Phys. Rev. X 4, 031044), with r²SCAN+rVV10's static polarisabilities and the far atoms' potentials.", "lab_check_and_known_error": "This kind missed its lab check for levels, sites and ionisation energies, and passed it for the type of doping. The levels were measured by tunnelling in Mo and W dichalcogenides on substrates, while these sheets are free, and are themselves uncertain by 0.1 to 0.35 eV. With spin–orbit shifts added, HSE06's one-electron levels missed 21 measured depths by 0.30 eV on average (14% of the gap, against a mark of 10%), mostly by being shallower, and ordered 87% of clearly different pairs rightly. Its charge transition levels missed 12 by 0.29 eV (15%), the screened hybrid's by 0.27 (14%), and both ordered only 55% rightly. HSE06 had the measured type of doping in 24 of 26 cases, and the site, shape or spin in 10 of 14, some of them measured on thicker crystals, and two hosts' ionisation energies missed by 3% on average. Before doubtful measurements were set aside those were 25 of 29, 10 of 15 and, for three hosts, 6%. No formation energy was checked against a measurement. In r²SCAN+rVV10, and mostly in Mo and W dichalcogenides, a cell about twice as large moved formation energies and levels by 0.02 eV on average (under 1% of the mean energy or gap), though a shallow carrier's can move by 0.2. In that functional VASP repeated 49 formation energies to 0.02 eV on average (0.7% of their mean size), and 99 levels to under 0.01 eV (0.3% of the gap). In 59 cases from across this kind, a search with three times the starts found an HSE06 state that was over 0.1 eV lower (4% of a typical gap) at 10 of 195 charges, by up to 0.85 eV, though at none in a Mo or W dichalcogenide.", "definitions": "A defect counts as named while its guests stay near their sites and no other atom leaves its own by most of a bond. Other defects of the same atoms, such as swaps, weren't searched in full. Charge transition levels are thermodynamic, between the lowest shapes and spins found at each charge, and include the weakly screened energy of charging a sheet in vacuum. Of the band gaps, only the screened hybrid's and G₀W₀'s have that energy too, so a level just beyond another method's edge (a negative depth) can be inside a free sheet's gap. The screened hybrid's depths can be a few tenths of an eV too large, as its gap is mostly wider than G₀W₀'s and lacks spin–orbit coupling. A substrate or a dielectric would narrow the gap, and make donors and acceptors shallower. A carrier spreads over the cell if its mean weight on the outer half of the atoms is over 60% of that on all. A charge that is only such a carrier isn't counted, and a method that doesn't hold a charge has no value for its levels. A defect that is positive at mid-gap acts as a donor, and one that is negative as an acceptor, while a neutral one may still be a deep trap. There two charges are given where a level lies within 0.1 eV, and a neutral defect's spread carrier counts as given up. The screening length is 2π times the in-plane polarisability. One-electron levels are Kohn–Sham eigenvalues above that method's valence band, aligned by the far atoms with no charge correction. They're among the ten bands on either side of the last filled one, less those that spread over the cell. Without spin or spin–orbit coupling each holds two electrons. HSE06's solid reservoirs have r²SCAN+rVV10's cells, which are scaled to its own minimum unless they hold layers, chains or molecules. In a limit that is rich in one of the host's elements, the monolayer sets the other's, and no further compound is considered. A method in which the monolayer is unstable against its elements has no such limits. Heights count from the bent sheet, and nearest atoms are in Å from the defect's middle, with z along the normal. Moments are Hirshfeld's. A small v is a vacancy.", "notes": ["At the charge +2, r²SCAN+rVV10 didn't hold a further hole at the defect.", "At the charge -2, HSE06 didn't hold a further electron at the defect.", "In HSE06 the charge -1 is stable over less than 0.15 eV, which is within the method's error."], "host_values": {"lattice_constants_Å": {"HSE06": [3.281], "r²SCAN+rVV10": [3.304], "rev-vdW-DF2": [3.304]}, "bonds_in_HSE06_Å": {"Mo–Se": [2.51]}, "band_gap_eV": {"HSE06": 1.98, "screened hybrid": 2.44, "r²SCAN+rVV10": 1.57, "rev-vdW-DF2": 1.49, "r²SCAN+rVV10 with spin–orbit coupling": 1.46, "G₀W₀ from r²SCAN, on HSE06's structure": 2.18}, "valence_band_from_the_vacuum_eV": {"HSE06": -5.72, "screened hybrid": -5.99, "r²SCAN+rVV10": -5.58, "rev-vdW-DF2": -5.53, "r²SCAN+rVV10 with spin–orbit coupling": -5.48}, "static_screening_length_in_r²SCAN+rVV10_Å": 49.5, "carriers_trapped_by_the_perfect_sheet": {"about": "In the same cells and methods, the sheet with no defect was searched for a pair of holes or of electrons that traps itself, from joined atoms and broken bonds, and in HSE06 for a single carrier, from a few distortions. A positive depth means that they are lower trapped than in the band, and a negative one that the state is metastable. No barrier to trapping was calculated, and none of this was checked against a measurement.", "states": [{"carriers": "an electron", "structure_in_HSE06": "No bond is made or broken. The largest moment is 0.53 μB, on Mo.", "transition": "(0/-1)", "below_the_conduction_band_eV": {"HSE06": -0.29, "screened hybrid": -0.07}}]}, "formation_energy_eV_per_formula_unit": {"HSE06": -2.31, "r²SCAN+rVV10": -2.05, "rev-vdW-DF2": -1.85}}, "formation_energy_when_neutral_eV": {"from solid Br (Cmce) and solid Se (P3_121)": {"HSE06": 1.46, "r²SCAN+rVV10": 1.39, "rev-vdW-DF2": 1.44}, "on the two limits": "They are lower bounds, since a guest's own compounds with the host's elements may form first, which can raise them by several eV.", "Mo-rich, with Br from solid Br (Cmce)": {"HSE06": 0.3, "r²SCAN+rVV10": 0.37, "rev-vdW-DF2": 0.52}, "Se-rich, with Br from solid Br (Cmce)": {"HSE06": 1.46, "r²SCAN+rVV10": 1.39, "rev-vdW-DF2": 1.44}}, "charge_with_the_Fermi_level_at_mid_gap": {"HSE06": "+1", "screened hybrid": "+1", "r²SCAN+rVV10": "+1", "rev-vdW-DF2": "+1"}, "charges_stable_within_the_gap": {"HSE06": [1, 0, -1], "screened hybrid": [1, 0, -1]}, "charge_transition_levels": [{"transition": "(+1/0)", "from_the_vacuum_eV": {"HSE06": -4.54, "screened hybrid": -4.53, "r²SCAN+rVV10": -4.57, "rev-vdW-DF2": -4.54, "r²SCAN+rVV10 with spin–orbit coupling": -4.57}, "above_the_valence_band_eV": {"HSE06": 1.18, "screened hybrid": 1.45, "r²SCAN+rVV10": 1.01, "rev-vdW-DF2": 0.99, "r²SCAN+rVV10 with spin–orbit coupling": 0.92}, "below_the_conduction_band_eV": {"HSE06": 0.8, "screened hybrid": 0.98, "r²SCAN+rVV10": 0.56, "rev-vdW-DF2": 0.5, "r²SCAN+rVV10 with spin–orbit coupling": 0.55}}, {"transition": "(0/-1)", "from_the_vacuum_eV": {"HSE06": -3.78, "screened hybrid": -3.79, "r²SCAN+rVV10": -3.85, "rev-vdW-DF2": -3.84, "r²SCAN+rVV10 with spin–orbit coupling": -3.84}, "above_the_valence_band_eV": {"HSE06": 1.94, "screened hybrid": 2.2, "r²SCAN+rVV10": 1.73, "rev-vdW-DF2": 1.7, "r²SCAN+rVV10 with spin–orbit coupling": 1.64}, "below_the_conduction_band_eV": {"HSE06": 0.04, "screened hybrid": 0.24, "r²SCAN+rVV10": -0.16, "rev-vdW-DF2": -0.2, "r²SCAN+rVV10 with spin–orbit coupling": -0.17}}], "agreement_of_the_methods": "HSE06, r²SCAN+rVV10 and rev-vdW-DF2 agree on the sign of the formation energy from the elements, and span 0.07 eV, or 5% of the largest. HSE06, screened hybrid, r²SCAN+rVV10 and rev-vdW-DF2 agree on its charge at mid-gap. From the vacuum, the 4 functionals' (+1/0) levels span 0.04 eV, or 2% of HSE06's gap. From the vacuum, the 4 functionals' (0/-1) levels span 0.07 eV, or 4% of HSE06's gap.", "states": [{"charge": 1, "method": "HSE06", "net_spin_μB": 0, "structure": "One Br lies 0.08 Å outwards from a site of Se, with 3 Mo at 2.57 Å.", "Bader_charges_e": ["Br -0.41"], "one_electron_levels_in_the_gap_eV": {"HSE06": ["1.86: empty, 78% on Mo, 19% on Se"], "r²SCAN+rVV10 with spin–orbit coupling": ["1.33 (×4): empty"]}, "charge_correction_eV": 0.73, "nearest_atoms": ["Br 0.00 0.00 1.75", "Mo 0.00 -1.92 0.04", "Mo -1.66 0.96 0.04", "Mo 1.66 0.96 0.04", "Se 0.00 0.00 -1.58", "Se 1.65 -2.87 1.68", "Se 3.31 0.00 1.68", "Se -3.31 0.00 1.67", "Se -1.65 -2.87 1.67", "Se -1.66 2.87 1.67", "Se 1.66 2.87 1.67"]}, {"charge": 0, "method": "HSE06", "net_spin_μB": 1, "structure": "One Br lies 0.11 Å outwards from a site of Se, with 3 Mo at 2.59 and 2.65 (×2) Å.", "largest_moments_μB": ["Mo 0.59", "Mo 0.55", "Mo -0.24", "Br 0.05"], "Bader_charges_e": ["Br -0.45"], "one_electron_levels_in_the_gap_eV": {"HSE06": ["0.99: up, filled, 68% on Mo, 26% on Se, 7% on Br"], "r²SCAN+rVV10 with spin–orbit coupling": ["1.02: filled", "1.40: empty"]}, "nearest_atoms": ["Br 0.00 0.00 1.79", "Mo 0.00 -1.92 0.05", "Mo -1.74 0.93 0.02", "Mo 1.76 0.91 0.02", "Se 0.01 0.02 -1.57", "Se 1.66 2.84 1.65", "Se -1.65 -2.87 1.68", "Se -1.66 2.85 1.66", "Se 1.66 -2.87 1.68", "Se -3.33 -0.03 1.70", "Se 3.34 -0.04 1.70"]}, {"charge": -1, "method": "HSE06", "net_spin_μB": 2, "structure": "One Br lies 0.14 Å outwards from a site of Se, with 3 Mo at 2.69 Å.", "largest_moments_μB": ["Mo 0.78", "Mo 0.68", "Mo 0.68", "Mo -0.19", "Mo -0.19", "Br 0.10", "Mo -0.08"], "Bader_charges_e": ["Br -0.49"], "one_electron_levels_in_the_gap_eV": {"HSE06": ["1.06: up, filled, 67% on Mo, 25% on Se, 8% on Br", "1.16: up, filled, 71% on Mo, 24% on Se, 5% on Br", "0.22: down, filled, 72% on Mo, 27% on Se"], "r²SCAN+rVV10 with spin–orbit coupling": ["1.20 (×2): filled"]}, "charge_correction_eV": 0.71, "nearest_atoms": ["Br 0.00 0.00 1.81", "Mo 0.14 -1.99 0.01", "Mo 1.79 0.88 0.01", "Mo -1.73 1.00 0.02", "Se 0.02 -0.01 -1.55", "Se 1.68 2.81 1.63", "Se -1.60 -2.86 1.63", "Se -3.30 -0.02 1.68", "Se -1.64 2.87 1.68", "Se 1.74 -2.90 1.70", "Se 3.38 -0.06 1.70"], "next_states_found": [{"higher_by_eV": {"HSE06": 0.05}, "net_spin_μB": 0, "structure": "One Br lies 0.12 Å outwards and 0.05 Å sideways from a site of Se, with 3 Mo at 2.67 (×2) and 2.68 Å. Its moments are opposed (a broken-symmetry state), so this isn't a true gap between multiplets."}, {"higher_by_eV": {"HSE06": 0.41}, "net_spin_μB": 0, "structure": "One Br lies 0.40 Å outwards from a site of Se, with 3 Mo at 2.65 Å."}]}], "run_times": ["r²SCAN+rVV10 single point in our DFT code (48 atoms): 16 s on 4 vCPUs (AMD EPYC).", "r²SCAN+rVV10 rough relaxations of the search, up to eight in turn, in our DFT code, 17 runs (48 atoms): 31 to 12,219 s each on 4 vCPUs (AMD EPYC, Intel Xeon).", "relaxations with a learned potential, and not DFT (48 atoms): 6 s on one shared H100.", "relaxations with the learned potential PET-MAD, and not DFT (48 atoms): 76 s on 16 vCPUs (AMD EPYC).", "r²SCAN+rVV10 single point in our DFT code, 5 runs (108 atoms): 37 to 92 s each on 16 vCPUs (AMD EPYC).", "r²SCAN+rVV10 relaxation in our DFT code, 9 runs (108 atoms): 59 to 387 s each on 16 vCPUs (AMD EPYC, Intel Xeon).", "HSE06 single point in our DFT code (108 atoms): 18 s on one H200.", "HSE06 relaxation in our DFT code, 7 runs (108 atoms): 11 to 38 s each on one H200.", "HSE06 relaxation in our DFT code, 2 runs (108 atoms): 12 to 26 s each on one H100.", "HSE06 relaxation in our DFT code (108 atoms): 998 s on 16 vCPUs (Intel Xeon).", "HSE06 search for a lower electronic state in our DFT code, 3 runs (108 atoms): 42 to 54 s each on one H200.", "r²SCAN+rVV10 search for a lower electronic state in our DFT code, 4 runs (108 atoms): 264 to 1,327 s each on 16 vCPUs (AMD EPYC, Intel Xeon).", "screened hybrid single point in our DFT code (108 atoms): 23 s on one H200.", "screened hybrid single point with a search for a lower electronic state in our DFT code, 3 runs (108 atoms): 38 to 116 s each on one H200.", "rev-vdW-DF2 single point in our DFT code (108 atoms): 30 s on 16 vCPUs (AMD EPYC).", "rev-vdW-DF2 relaxation with a search for a lower electronic state in our DFT code, 3 runs (108 atoms): 62 to 228 s each on 16 vCPUs (AMD EPYC).", "r²SCAN+rVV10 spin–orbit single point in our DFT code (108 atoms): 14 s on one H200.", "r²SCAN+rVV10 spin–orbit single point with a search for a lower electronic state in our DFT code (108 atoms): 24 s on one H100.", "r²SCAN+rVV10 spin–orbit single point with a search for a lower electronic state in our DFT code, 2 runs (108 atoms): 39 to 45 s each on one H200."]}